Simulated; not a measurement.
{"formula": "NaRe2O2F6", "space_group": "C2/m", "property": "electric field gradients and quadrupole couplings", "method": {"name": "r²SCAN", "program": "dft", "known_error": "In our tests on 74 crystals, 83 quadrupole couplings of various elements lay typically 10% from the measured ones, and within 25% four times in five, though small ones can be far off."}, "notes": ["The gradients are for atoms at rest. Vzz is the tensor's principal value of largest size. A coupling is the size of eQVzz/h, for the isotope's tabulated quadrupole moment Q (Stone, IAEA, INDC(NDS)-0833, 2021). A site's number counts its element's sites in the structure's order. The gradients are calculated with harder PAW data than usual, which can change the gradients at elements other than Re by about a tenth.", "Spin–orbit coupling is left out, which can move the gradients at and beside Re. In our tests it moved some heavy elements' by next to nothing, and Bi's in Bi₂Se₃ by over half."], "caution": "Some of these results are doubtful; see the notes after them.", "values": {"sites": {"Na": {"Vzz_1e21_V_per_m2": 0.88, "asymmetry": 0.6, "isotope": "23Na", "quadrupole_coupling_size_MHz": 2.22, "highest_NQR_line_MHz": 1.17}, "Re": {"Vzz_1e21_V_per_m2": -56.0, "asymmetry": 0.13, "Vzz_axis": "along b (towards a neighbouring O)", "isotope": "187Re", "quadrupole_coupling_size_MHz": 2625, "highest_NQR_line_MHz": 785}, "O": {"Vzz_1e21_V_per_m2": null}, "F1": {"Vzz_1e21_V_per_m2": 14.0, "asymmetry": 0.2}, "F2": {"Vzz_1e21_V_per_m2": -12.6, "asymmetry": 0.17}, "F3": {"Vzz_1e21_V_per_m2": 13.1, "asymmetry": 0.04}}}, "structure": {"cell": {"a": 11.131, "b": 3.707, "c": 8.787, "beta": 123.66}, "sites": [["Na", "2a", 0, 0, 0], ["Re", "4i", 0.4357, 0, 0.3268], ["O", "4i", 0.065, 0, 0.6772], ["F", "4i", 0.2373, 0, 0.1306], ["F", "4i", 0.3465, 0, 0.4772], ["F", "4i", 0.5036, 0, 0.1664]], "relaxed_in": "r²SCAN", "starting_structure": "a guess, made by putting other elements into another crystal's structure, and relaxing or resizing it with learned potentials"}, "ground_state": {"method": "r²SCAN", "program": "dft", "energy_above_hull_meV_per_atom": 5, "magnetic_order": "none"}, "notes_on_the_results": {"notes": ["In 10²¹ V/m², Vzz comes out as +1.41 (asymmetry 0.65) at O. That isn't given as a value, since it changes much with the k-points.", "At Re, a coarser mesh of k-points changes the gradient by 5%.", "By Löwdin's projections, Re's d orbitals hold 4.83 electrons, and dxy + dx²−y² − (dxz + dyz)/2 − dz² is −0.16, with z along the axis of Vzz. These counts move charge from anions to cations, so they compare only between sites with like neighbours, and to about 0.03 electron. A positive imbalance makes Vzz more positive, but uneven p orbitals, which aren't counted, often outweigh it.", "At Na, F1, F2 and F3, a coarser mesh of k-points may change the gradient by up to a quarter, or by 0.04 × 10²¹ V/m² where it is small."]}, "run_times": {"this_property": ["r²SCAN single point with electric field gradients, 2 runs (11 atoms, 800 eV cutoff): 12 s (675 k-points) and 64 s (1,323 k-points) on 16 vCPUs.", "r²SCAN single point (11 atoms, 675 k-points, spin-polarised): 1.8 min on 16 vCPUs (Intel Xeon).", "Together these used 50 vCPU-minutes."]}}